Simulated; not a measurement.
{"fragment": "Sc(CH3C(O)CHC(CH2)O)(acac)2", "formula": "ScC15H20O6", "abbreviations": {"acac": "acetylacetonate, C5H7O2"}, "face": "Al₃Sc(111)", "about": "Part of a network of reactions for the thermal atomic layer deposition of Al3Sc on itself. The slab was cut from the crystal at rev-vdW-DF2's lattice (a = 4.094 Å), and is 7.3 Å thick, with its lowest 50% of atoms held and Al and Sc outermost. In rev-vdW-DF2 it had the lowest surface energy of 9 endings of 5 low-index faces that aren't polar, each in its smallest cell, at chemical potentials midway between those of the film's equilibria with its two neighbouring solids. In rev-vdW-DF2's tests of this slab with Cl, CO and an adatom, a finer k-mesh than the energies' moved an energy of adsorption by up to 0.03 eV (2.3%), a wider cell (where the site was the same) by 0.04 eV (2.8%), and more held layers by 0.11 eV (7.6%), where the percentages are of those energies' mean size.", "method": "Plane-wave PAW DFT. rev-vdW-DF2 made the structures and vibrations, from starts that learned potentials proposed, and r²SCAN+rVV10, optB88-vdW and RPBE are single points on those structures. optB88-vdW is close kin to rev-vdW-DF2, so their agreement shows little, and RPBE has no dispersion, so it binds large fragments too weakly. A star marks what is adsorbed. Each fragment is alone in its cell on a clean face, where a film that grows is crowded and rough. Energies are electronic, with no zero-point energy unless they say so. The slab is Al84Sc28, with its lowest 56 atoms held, in a cell of 2.03 nm² by 27.5 Å, with a dipole correction. Its k-mesh is 2×2 shifted for structures and 2×2 shifted for energies, which are extrapolated from a Gaussian smearing of 0.2 eV. Each energy had a search for lower electronic states. rev-vdW-DF2's also tested for a magnet, and the other methods have spin only where it found one. Free molecules and solids were relaxed in rev-vdW-DF2 too, in cells and meshes of their own, and each method has one cutoff for them and the slab. Atoms count as bonded within 1.22 times the sum of their covalent radii plus 0.1 Å, and hollows of different stacking aren't told apart. Wavenumbers are with the slab held still, so by the reduced mass the stretch of a bond to one of its atoms is too low, by up to about half where that atom is much the lighter.", "search": "The learned potential PET-MAD relaxed 112 starts, which were made by docking it at random sites. It then tried 96 changes to the lowest. Another learned potential relaxed 144 more starts. DFT relaxed 4 of the proposed structures.", "known_errors": ["Against 9 binding energies of H, O and small molecules on Ru, Rh and Ir, derived from measurements, the mean absolute error was 0.33 eV (29% of the mean size) in rev-vdW-DF2, 0.49 (43%) in r²SCAN+rVV10, 0.33 (29%) in optB88-vdW and 0.29 (25%) in RPBE. In rev-vdW-DF2, all of them were too strong. RPBE's error is mostly that of NH₃ and two alkanes, which it binds too weakly or not at all. In rev-vdW-DF2, 7 differences between them of over 0.2 eV (0.61 on average) were 25% off, and 100% had the right sign. So rev-vdW-DF2 missed our pass mark (0.2 eV and 25%, with differences under 50% off and 85% right in sign). Trends between faces are barely tested. No measured case had a halogen, a precursor or a large ligand, or was on Mo or a compound.", "In all 26 whole reactions that were checked against tabulated enthalpies (of metal halides, carbonyls and RuO₄), all four methods put the way from the gaseous precursor to the film too far uphill, by a mean 1.6 to 1.9 eV a molecule (47% to 57% of the mean size). Their spread doesn't show this error, and how it's shared among the steps is unknown.", "A random 75 early fragments were searched again, about three times as hard and from another seed. In rev-vdW-DF2 that found a state over 0.1 eV lower (3% of a mean formation energy) in 6 of them, by at most 0.8 eV. The larger ones among them had had about 50 to 65 starts on PET-MAD, where later ones have 112."], "first_starts_that_became_something_else_on_PET-MAD": {"Sc(CH3C(O)CHC(CH2)O)(acac)* + acac*": 3, "ScO(CH3C(O)CHC(CH2)O)(CH3CCHC(CH3)O)(acac)*": 1, "ScO(CH3C(O)CHCCH2)(acac)2*": 1}, "formation_energy_eV": {"reaction": "Sc(solid) + 15 CH4(g) + 6 H2O(g) → Sc(CH3C(O)CHC(CH2)O)(acac)2* + 26 H2(g)", "rev-vdW-DF2": 7.4, "r²SCAN+rVV10": 9.06, "optB88-vdW": 6.56, "RPBE": 14.3, "range": "7.74 eV, 83% of their mean size (2.50 eV without RPBE)", "signs": "agree"}, "in_rev-vdW-DF2": {"bonded": "Sc to 2 Al and 1 Sc; C to 1 Al and 1 Sc (×3); C to 1 Sc (×4); O to 1 Sc; O to 1 Al (×2); O to 2 Al and 1 Sc", "bonds_to_the_slab_Å": {"Sc1–Al(s)": [3.05, 3.12], "Sc1–Sc(s)": [3.67], "C2–Al(s)": [2.25], "C2–Sc(s)": [2.78], "C5–Sc(s)": [2.8], "O6–Sc(s)": [2.16], "C19–Al(s)": [2.31], "C19–Sc(s)": [2.67], "O20–Al(s)": [1.89], "C21–Sc(s)": [2.4], "C33–Sc(s)": [2.5], "O34–Al(s)": [2.06, 2.19], "O34–Sc(s)": [2.22], "C35–Sc(s)": [2.46], "C37–Al(s)": [2.42], "C37–Sc(s)": [2.49], "O42–Al(s)": [1.87]}, "own_bonds_Å": {"C2–C5": 1.45, "Sc1–O6": 2.19, "C5–O6": 1.33, "C5–C7": 1.41, "C7–C9": 1.39, "C9–C10": 1.5, "Sc1–O14": 2.02, "C9–O14": 1.3, "C15–C19": 1.53, "Sc1–O20": 2.09, "C19–O20": 1.45, "C19–C21": 1.49, "C21–C23": 1.39, "C23–C24": 1.5, "Sc1–O28": 2.0, "C23–O28": 1.31, "C29–C33": 1.49, "C33–O34": 1.39, "C33–C35": 1.37, "C35–C37": 1.48, "C37–C38": 1.53, "Sc1–O42": 2.1, "C37–O42": 1.45}, "bader_charge_e": -3.94, "bader_charges_e": {"Sc1": 2.0, "C2": -0.54, "C5": 0.61, "O6": -1.23, "C7": -0.04, "C9": 0.71, "C10": 0.02, "O14": -1.19, "C15": 0.02, "C19": -0.06, "O20": -1.33, "C21": -0.23, "C23": 0.67, "C24": 0.02, "O28": -1.2, "C29": 0.03, "C33": 0.42, "O34": -1.41, "C35": -0.12, "C37": -0.03, "C38": 0.01, "O42": -1.34}, "work_function_eV": {"clean": 4.43, "with_it": 3.51}, "d_band_centre_of_the_bonded_atoms_when_clean_eV": 1.96, "largest_move_of_a_slab_atom_Å": 0.25, "poses_and_their_eV_above_it_on_the_structures_mesh": [["Sc to 2 Al and 1 Sc; C to 1 Al and 1 Sc (×3); C to 1 Sc (×4); O to 1 Sc; O to 1 Al (×2); O to 2 Al and 1 Sc", 0.0], ["Sc to 2 Al; C to 1 Al and 1 Sc (×3); C to 1 Sc (×4); O to 1 Sc; O to 1 Al (×2); O to 1 Al and 1 Sc", 0.07], ["Sc to 2 Al; C to 1 Al and 1 Sc (×3); C to 1 Sc (×4); O to 1 Sc; O to 1 Al (×2); O to 1 Al and 1 Sc", 0.14], ["Sc to 1 Al; C to 1 Al; O to 1 Al; C to 1 Sc (×3); C to 1 Al and 1 Sc (×2); O to 1 Al and 1 Sc (×2)", 0.23]], "structure_Å": "Sc1 0.00 0.00 2.60; C2 -4.20 1.49 2.06; H3 -4.73 0.52 1.98; H4 -4.84 2.20 2.60; C5 -2.91 1.31 2.69; O6 -2.10 0.42 2.14; C7 -2.56 2.02 3.86; H8 -3.28 2.73 4.25; C9 -1.44 1.75 4.65; C10 -1.26 2.43 5.98; H11 -2.05 3.16 6.19; H12 -0.28 2.93 6.01; H13 -1.25 1.67 6.78; O14 -0.50 0.91 4.33; C15 -0.90 -3.88 2.89; H16 -0.60 -4.93 3.02; H17 -0.81 -3.36 3.86; H18 -1.96 -3.85 2.58; C19 0.00 -3.17 1.87; O20 -0.48 -1.82 1.68; C21 1.42 -3.21 2.32; H22 1.86 -4.21 2.39; C23 2.12 -2.19 2.96; C24 3.50 -2.44 3.49; H25 3.84 -3.47 3.32; H26 4.22 -1.75 3.02; H27 3.51 -2.23 4.58; O28 1.65 -0.99 3.17; C29 4.84 1.34 3.07; H30 4.61 0.48 3.73; H31 5.74 1.08 2.49; H32 5.05 2.21 3.69; C33 3.66 1.58 2.19; O34 3.50 0.68 1.14; C35 2.80 2.63 2.39; H36 3.15 3.37 3.12; C37 1.45 2.90 1.84; C38 0.67 3.77 2.82; H39 0.68 3.30 3.82; H40 -0.37 3.90 2.50; H41 1.13 4.77 2.91; O42 0.75 1.66 1.56; Sc(s) -2.57 0.51 0.03; Al(s) -0.27 -1.33 -0.14; Al(s) 0.19 1.37 -0.20; Al(s) -4.66 2.46 0.08; Sc(s) 1.88 -3.36 -0.03; Al(s) -0.78 -4.32 0.02; Sc(s) 3.02 2.49 -0.06; Al(s) 2.44 -0.53 -0.14; Al(s) 5.28 0.47 -0.13; Al(s) 0.90 4.35 -0.03"}, "run_times": ["a search for a fragment's poses with the learned potential PET-MAD (154 atoms): 1,943 s on 16 vCPUs (AMD EPYC).", "relaxations with a learned potential, and not DFT (154 atoms): 53 s on one shared H100.", "rev-vdW-DF2 relaxation of a slab, 5 runs (112 to 154 atoms): 53 to 774 s each on 16 vCPUs (AMD EPYC, Intel Xeon).", "rev-vdW-DF2 single point on a slab, with a search for lower electronic states, 4 runs (112 to 154 atoms): 47 to 405 s each on 16 vCPUs (AMD EPYC, Intel Xeon).", "r²SCAN+rVV10 single point on a slab, with a search for lower electronic states, 2 runs (112 to 154 atoms): 141 to 153 s each on 16 vCPUs (AMD EPYC).", "optB88-vdW single point on a slab, with a search for lower electronic states, 2 runs (112 to 154 atoms): 37 to 76 s each on 16 vCPUs (AMD EPYC).", "RPBE single point on a slab, with a search for lower electronic states, 2 runs (112 to 154 atoms): 37 to 47 s each on 16 vCPUs (AMD EPYC, Intel Xeon).", "rev-vdW-DF2 force constants of an adsorbate by finite differences in the DFT code, 7 runs (154 atoms): 807 to 2,293 s each on 16 vCPUs (AMD EPYC, Intel Xeon)."]}